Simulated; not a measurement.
{"subject": "CdTe with P on 6.25% of the Te sites (9.0×10²⁰ cm⁻³)", "series": ["Dopants on 6.25% of the Te sites of CdTe (9.0×10²⁰ cm⁻³)", "P on Te in CdTe"], "host": {"name": "CdTe", "space_group": "F-43m", "conventional_vectors_ang": {"a": [6.517, 0.0, 0.0], "b": [0.0, 6.517, 0.0], "c": [0.0, 0.0, 6.517]}, "about": "Its lattice was relaxed beforehand in our DFT code, with r²SCAN+rVV10.", "conduction_edge_at": "Γ", "valence_edge_at": "Γ"}, "cell": {"about": "One neutral dopant in a periodic cell with the undoped lattice, so the dopants form an ordered array, all of them substitutional, with no pairs, clusters or compensating defects. It doesn't show whether so much can be dissolved, or how much of it would be active in a real sample. In particular, one neutral dopant can't form a negative DX centre by taking another's electron.", "formula": "Cd16Te15P", "nearest_dopants_apart_ang": 11.3, "vectors_ang": [[-6.517, 6.517, 6.517], [6.517, -6.517, 6.517], [6.517, 6.517, -6.517]]}, "structure": {"method": "r²SCAN in VASP 6.6.1 (our patched build), on a k-mesh of 3×3×3, through Γ, with our own optimiser. PBEsol first relaxed 6 starts with no symmetry in a cell of 64 atoms: the dopant on its site, with its neighbours moved out or in, with a bond broken in either of two ways, and shaken. r²SCAN then relaxed the lowest few there, each with the symmetry that it nearly had, and the best once more with no symmetry and a bond stretched. The lowest, and up to three others that might be lower at this concentration, were then relaxed in this cell. A form with less symmetry is taken only if it's lower by about 0.03 eV. In r²SCAN, a dopant whose valence differs from the replaced atom's began with a moment, and unless one is given lost it, or was lower without it. A hybrid's own relaxation, which wasn't run, might trap a carrier that this leaves free.", "site": "Te site, beside 4 Cd", "point_group": "-43m", "keeps_the_site's_symmetry": true, "dopant's_move_ang": 0.0, "bonds_ang": ["Cd 2.514", "Cd 2.514", "Cd 2.514", "Cd 2.514"], "the_replaced_atom's_bonds_ang": ["Cd 2.822", "Cd 2.822", "Cd 2.822", "Cd 2.822"], "atoms_near_the_dopant_ang": ["P 0.000 0.000 0.000", "Cd -1.451 1.451 1.451", "Cd -1.451 -1.451 -1.451", "Cd 1.451 -1.451 1.451", "Cd 1.451 1.451 -1.451"]}, "lattice_strain": {"method": "r²SCAN in VASP 6.6.1 (our patched build): the doped cell's stress, less the undoped cell's and corrected for the plane waves' cutoff and the forces left on its atoms, over the host's stiffness. This is the strain that would free the cell, to first order, averaged over the dopant's orientations. It includes the free carriers' own effect. The bands below are at the undoped lattice, and the gap's further change is the undoped host's under this strain, in r²SCAN.", "known_error": "Against measured lattices, for 17 dopants in Si, Ge, diamond, GaAs, GaSb and two oxides, the median error in the strain over the dopants' density was 0.25 Å³, or 9%, with every sign right, which passed our check. In those oxides, Nb's in SrTiO₃ was 1% too large, and Sn's in In₂O₃ 37% too small. It has no layered host.", "mean_linear_strain_percent": -0.7, "linear_strain_over_the_dopants'_density_ang3": -7.75, "gap's_further_change_eV": 0.068}, "bands": {"method": "Each method is a self-consistent run in VASP 6.6.1 (our patched build) on the structure above, with a Gaussian smearing of 0.08 eV and no spin–orbit coupling. Our own script unfolds its orbitals by projecting them on the host's Bloch states. A doped cell's band edge is where most of the weight of the host's edge state has gone, so the dopant's own states may lie in the gap beyond it. Where the dopant splits degenerate states, an edge or valley is the mean of those that fold onto one k-point of the cell. Changes are from the same cell with no dopant, and an edge's own shift is against the mean potential at the cores of the host's atoms beyond the dopant's neighbours. A share on an atom is that of the weight within all the atoms' spheres. Carriers count as free where over half of their orbital (or 35%, if that gives a whole number of them) lies on the host's few states nearest the edge, or nearly all on its nearest dozen, and the edge itself holds some. Two filled orbitals that share one such state evenly count as one. The plane waves reach 330 eV, with the PAW files Cd_GW, P_GW and Te_GW. The undoped host's Fermi surface for that many carriers comes from fine k-meshes of its primitive cell, in the same method, at 0 K, and gives the rigid bands' values. The unfolded band's shift and slope at 4 pairs of k-points then give the values with the dopant, and those with the same carriers in a uniform background in its place. Those points lie away from the array's Bragg planes, on HSE06's surface for the nearest of 0.5, 1, 2 or 3 carriers in the cell. An ordered array also slows an orbital just by mixing in the host's states that it folds nearby, as a random alloy wouldn't. So the slope is divided by that which the same mixture of up to 14 of the nearest would have in the rigid bands. The Fermi level and the edges keep the array's repulsion between those states, except among nearly level ones, whose mean is taken. The optical mass is ne²/ε₀ωp², with ωp unscreened, so a measured plasma edge lies lower by about √ε∞. It has no enhancement by phonons. None of these functionals has the carriers' dynamical screening, which narrows a real doped crystal's gap, and only the hybrid has part of their exchange. The absorption edge is the lowest vertical transition that the carriers don't block, whether or not it's allowed, with no excitons or band tails. The band that holds no carriers is taken to shift as its edge does. The array folds host states near the valence edge onto each other, and the dopant's self-consistent potential mixes them. The scattering potential is the root-mean-square matrix element between those that first become nearly level, about 0.19 eV from the edge and 0.68 Å⁻¹ apart, times the cell's volume. Where a second band is nearly level at the same wavevector, the mean includes the element with it too, which may be zero by symmetry. In the Born approximation the rate of scattering between them goes as its square. It isn't a mobility, and says nothing of scattering between other states. It's left out where the dopant mixes them strongly with further levels.", "known_error": "The masses missed our check against measured plasma energies: for 10 pairs of host and dopant, HSE06's median error was 32%, and the meta-GGAs' 19 to 34%. In HSE06, Mo in In₂O₃ got no mass, and counts as a miss. P in Ge was within 1%, Sn in In₂O₃ about 10% too light, C in GaAs 45% too heavy, and Nb in SrTiO₃ 65% too light. Two labs' masses for Al in ZnO themselves differ by a factor of 1.8. The rise of the absorption edge, or of the Fermi level over the valence edge, missed our check: for 10 donors in oxides and GaN, HSE06's was always above the measured one, by a median of 0.24 eV, or 82%, and the meta-GGAs' by 0.23 to 0.29 eV. It had the right order in 39 of the 41 pairs of one lab's samples that differ by over 0.05 eV. The gap's narrowing by carriers missed our check: for Si in β-Ga₂O₃ and Zn in GaAs, HSE06 gave only about 12% of that inferred from measurements, and the meta-GGAs about 5%. In our tests on F in ZnO and Al in Si, a cutoff of 620 eV with finer grids moved the meta-GGAs' change of gap, Fermi level and mass by at most 1%. For Al in 54 atoms of Si, a finer k-mesh moved HSE06's by 3%, 1% and under 1%. The array's shape matters. For 147 dopants in two shapes of cell, scaled to one concentration, r²SCAN's change of gap differed by a median of 0.012 eV (28% of it), and for one in ten by over 0.04 eV, or more than its own size. Between two shapes of cell, for 120 donors and acceptors in r²SCAN, the dopant's effect on the Fermi level differed by a median of 0.006 eV (2% of its depth), and for one in ten by over 0.04 eV (9%). Its effect on the mass differed by under 4% of the mass for nine in ten. ", "HSE06, a screened hybrid": {"k_mesh": "2×2×2, shifted off Γ", "spin": "It was run without spin.", "outcome": "Each dopant gives 1 free hole to the host's valence band, or 9.0×10²⁰ cm⁻³.", "undoped_gap_eV": 1.541, "gap_change_eV": -0.077, "conduction_edge": {"shift_eV": 0.021, "weight_kept_percent": 99, "on_the_dopant_percent": 3.3}, "valence_edge": {"shift_eV": 0.098, "weight_kept_percent": 97, "on_the_dopant_percent": 6.2}, "free_holes": {"with_the_dopant": {"fermi_level_below_the_valence_edge_eV": 0.196, "fermi_level_below_the_conduction_edge_eV": 1.66, "absorption_edge's_rise_eV": 0.289, "optical_mass_in_electron_masses": 0.611, "unscreened_plasma_energy_eV": 1.43}, "undoped_in_a_uniform_background": {"gap_change_eV": 0.003, "fermi_level_below_the_valence_edge_eV": 0.209, "absorption_edge's_rise_eV": 0.382, "optical_mass_in_electron_masses": 0.61, "unscreened_plasma_energy_eV": 1.43}, "undoped_with_rigid_bands": {"fermi_level_below_the_valence_edge_eV": 0.206, "absorption_edge's_rise_eV": 0.376, "optical_mass_in_electron_masses": 0.609, "unscreened_plasma_energy_eV": 1.43, "states_at_the_fermi_level_per_eV_cm3": 6.9e+21}}, "band_at_the_fermi_surface": {"slope_over_the_undoped_band's": 1.0, "at_each_pair_of_k_points": [1.0, 1.0, 1.0, 1.0], "with_only_the_seven_nearest_put_down_to_the_array": 0.99, "with_the_array's_own_slowing": 0.97, "weight_kept_percent": 91, "on_the_dopant_percent": 7.9, "mostly_in_its_shell": "p", "on_the_replaced_atom_when_undoped_percent": 5.3}, "scattering_potential_for_holes_eV_ang3": 60.0}, "r²SCAN, a meta-GGA": {"k_mesh": "6×6×6, shifted off Γ", "spin": "It was run without spin.", "outcome": "Each dopant gives 1 free hole to the host's valence band, or 9.0×10²⁰ cm⁻³.", "undoped_gap_eV": 1.208, "gap_change_eV": -0.049, "conduction_edge": {"shift_eV": 0.029, "weight_kept_percent": 99, "on_the_dopant_percent": 3.3}, "valence_edge": {"shift_eV": 0.078, "weight_kept_percent": 96, "on_the_dopant_percent": 6.5}, "free_holes": {"with_the_dopant": {"fermi_level_below_the_valence_edge_eV": 0.183, "fermi_level_below_the_conduction_edge_eV": 1.341, "absorption_edge's_rise_eV": 0.299, "optical_mass_in_electron_masses": 0.638, "unscreened_plasma_energy_eV": 1.4}, "undoped_in_a_uniform_background": {"gap_change_eV": 0.028, "fermi_level_below_the_valence_edge_eV": 0.196, "absorption_edge's_rise_eV": 0.39, "optical_mass_in_electron_masses": 0.636, "unscreened_plasma_energy_eV": 1.4}, "undoped_with_rigid_bands": {"fermi_level_below_the_valence_edge_eV": 0.198, "absorption_edge's_rise_eV": 0.364, "optical_mass_in_electron_masses": 0.63, "unscreened_plasma_energy_eV": 1.41, "states_at_the_fermi_level_per_eV_cm3": 7.1e+21}, "rigid_bands'_change_with_spin_orbit_coupling": {"fermi_level's_depth_eV": 0.146, "optical_mass_percent": 16}}, "band_at_the_fermi_surface": {"slope_over_the_undoped_band's": 0.99, "at_each_pair_of_k_points": [0.99, 0.99, 0.99, 0.99], "with_only_the_seven_nearest_put_down_to_the_array": 0.98, "with_the_array's_own_slowing": 0.95, "weight_kept_percent": 89, "on_the_dopant_percent": 8.3, "mostly_in_its_shell": "p", "on_the_replaced_atom_when_undoped_percent": 5.2}, "scattering_potential_for_holes_eV_ang3": 60.0}, "TASK, a meta-GGA made for band gaps": {"k_mesh": "6×6×6, shifted off Γ", "spin": "It was run without spin.", "outcome": "Each dopant gives 1 free hole to the host's valence band, or 9.0×10²⁰ cm⁻³.", "undoped_gap_eV": 1.981, "gap_change_eV": -0.045, "conduction_edge": {"shift_eV": 0.041, "weight_kept_percent": 99, "on_the_dopant_percent": 3.1}, "valence_edge": {"shift_eV": 0.086, "weight_kept_percent": 96, "on_the_dopant_percent": 6.8}, "free_holes": {"with_the_dopant": {"fermi_level_below_the_valence_edge_eV": 0.183, "fermi_level_below_the_conduction_edge_eV": 2.118, "absorption_edge's_rise_eV": 0.291, "optical_mass_in_electron_masses": 0.642, "unscreened_plasma_energy_eV": 1.39}, "undoped_in_a_uniform_background": {"gap_change_eV": 0.033, "fermi_level_below_the_valence_edge_eV": 0.198, "absorption_edge's_rise_eV": 0.384, "optical_mass_in_electron_masses": 0.64, "unscreened_plasma_energy_eV": 1.4}, "undoped_with_rigid_bands": {"fermi_level_below_the_valence_edge_eV": 0.199, "absorption_edge's_rise_eV": 0.353, "optical_mass_in_electron_masses": 0.634, "unscreened_plasma_energy_eV": 1.4, "states_at_the_fermi_level_per_eV_cm3": 7.1e+21}}, "band_at_the_fermi_surface": {"slope_over_the_undoped_band's": 0.99, "at_each_pair_of_k_points": [0.98, 0.99, 0.99, 0.99], "with_only_the_seven_nearest_put_down_to_the_array": 0.98, "with_the_array's_own_slowing": 0.95, "weight_kept_percent": 88, "on_the_dopant_percent": 8.9, "mostly_in_its_shell": "p", "on_the_replaced_atom_when_undoped_percent": 5.2}, "scattering_potential_for_holes_eV_ang3": 67.0}, "LAK, a meta-GGA made for gaps and bonding": {"k_mesh": "6×6×6, shifted off Γ", "spin": "It was run without spin.", "outcome": "Each dopant gives 1 free hole to the host's valence band, or 9.0×10²⁰ cm⁻³.", "undoped_gap_eV": 1.411, "gap_change_eV": -0.048, "conduction_edge": {"shift_eV": 0.033, "weight_kept_percent": 99, "on_the_dopant_percent": 3.1}, "valence_edge": {"shift_eV": 0.081, "weight_kept_percent": 96, "on_the_dopant_percent": 6.7}, "free_holes": {"with_the_dopant": {"fermi_level_below_the_valence_edge_eV": 0.182, "fermi_level_below_the_conduction_edge_eV": 1.545, "absorption_edge's_rise_eV": 0.297, "optical_mass_in_electron_masses": 0.648, "unscreened_plasma_energy_eV": 1.39}, "undoped_in_a_uniform_background": {"gap_change_eV": 0.014, "fermi_level_below_the_valence_edge_eV": 0.195, "absorption_edge's_rise_eV": 0.373, "optical_mass_in_electron_masses": 0.642, "unscreened_plasma_energy_eV": 1.39}, "undoped_with_rigid_bands": {"fermi_level_below_the_valence_edge_eV": 0.197, "absorption_edge's_rise_eV": 0.36, "optical_mass_in_electron_masses": 0.636, "unscreened_plasma_energy_eV": 1.4, "states_at_the_fermi_level_per_eV_cm3": 7.2e+21}}, "band_at_the_fermi_surface": {"slope_over_the_undoped_band's": 0.98, "at_each_pair_of_k_points": [0.98, 0.98, 0.98, 0.98], "with_only_the_seven_nearest_put_down_to_the_array": 0.98, "with_the_array's_own_slowing": 0.95, "weight_kept_percent": 90, "on_the_dopant_percent": 8.5, "mostly_in_its_shell": "p", "on_the_replaced_atom_when_undoped_percent": 5.2}, "scattering_potential_for_holes_eV_ang3": 57.0}, "agreement": "The methods agree on the number of free carriers. At the undoped lattice the gap narrows in HSE06, r²SCAN, TASK and LAK. Against the rigid bands', the optical mass changes by no more than 8% in HSE06, r²SCAN, TASK and LAK."}, "run_times": ["PBEsol relaxation of a doped cell in VASP, 6 runs (64 atoms): 667 to 1,446 s each on 8 vCPUs (AMD EPYC, Intel Xeon).", "r²SCAN relaxation of a doped cell in VASP, 2 runs (64 atoms): 1,020 to 3,020 s each on 32 vCPUs (Intel Xeon).", "r²SCAN relaxation of a doped cell in VASP (32 atoms): 409 s on 8 vCPUs (AMD EPYC).", "r²SCAN bands of the doped cell in VASP (32 atoms): 709 s on 16 vCPUs (AMD EPYC).", "r²SCAN stress of the doped cell in VASP (32 atoms): 969 s on 16 vCPUs (AMD EPYC).", "r²SCAN stress of the undoped cell in VASP (32 atoms): 718 s on 16 vCPUs (AMD EPYC).", "r²SCAN bands of the undoped cell in VASP (32 atoms): 352 s on 16 vCPUs (AMD EPYC).", "r²SCAN bands of the undoped cell with carriers in a uniform background in VASP (32 atoms): 607 s on 16 vCPUs (AMD EPYC).", "TASK bands of the doped cell in VASP (32 atoms): 735 s on 16 vCPUs (Intel Xeon).", "TASK bands of the undoped cell in VASP (32 atoms): 606 s on 16 vCPUs (AMD EPYC).", "TASK bands of the undoped cell with carriers in a uniform background in VASP (32 atoms): 573 s on 16 vCPUs (AMD EPYC).", "LAK bands of the doped cell in VASP (32 atoms): 783 s on 16 vCPUs (AMD EPYC).", "LAK bands of the undoped cell in VASP (32 atoms): 468 s on 16 vCPUs (AMD EPYC).", "LAK bands of the undoped cell with carriers in a uniform background in VASP (32 atoms): 771 s on 16 vCPUs (AMD EPYC).", "HSE06 bands of the doped cell in VASP (32 atoms): 1,956 s on 32 vCPUs (AMD EPYC).", "HSE06 bands of the undoped cell in VASP (32 atoms): 1,629 s on 32 vCPUs (AMD EPYC).", "HSE06 bands of the undoped cell with carriers in a uniform background in VASP (32 atoms): 2,031 s on 32 vCPUs (AMD EPYC)."]}